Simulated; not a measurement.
{"title": "Diffusion of Ga through RhAl, by Rh vacancies", "series": ["Ga in intermetallic compounds, on a host atom's site", "Guests in RhAl, on the Rh site"], "method": "Plane-wave PAW DFT in our DFT code, in a neutral periodic cell of the ideal crystal, of fixed size, at 0 K, with no zero-point energy or spin–orbit coupling. The learned potential PET-OMat-S 1.0 proposed starting structures, and gives none of the values. r²SCAN relaxed them with quicker settings: a 2×2×2 k-mesh, a smearing of 0.2 eV, coarser grids, larger cores for a host's late metals, and plane waves that fade out around 390 eV. r²SCAN's energies are single points at those structures, on a 8×8×8 mesh (interpolated from a coarser one) with that cutoff at 450 eV and a search for lower electronic and magnetic states, and are extrapolated from a smearing of 0.1 eV to none. PBEsol, RPBE and optB86b-vdW gave single points on the coarse mesh, with spin only where r²SCAN has moments and with those structures stretched to each one's own lattice, and take r²SCAN's correction for the mesh.", "search": "The potential found 6 forms and tried 39 paths between them. r²SCAN then made 9 relaxations, screened the saddles that could matter by single points, and made 6 climbing-image elastic bands, from bent starts. No saddle's vibrations were calculated. The search allows one vacancy, within 5.4 Å of the guest, and at most one host atom on a wrong site, so it leaves out clusters of vacancies. This is diffusion through the perfect lattice, while in a real film grain boundaries are often much faster.", "definitions": "The migration barrier is the highest saddle of the lowest path found on which the guest can travel without end, over the defect's lowest form. The pair has to travel as a whole, so the vacancy must also get round the guest, or leave it and come back. A binding energy is positive where the two attract. The activation energies are the highest saddle over the lone guest on its site, with and without the cost of making the vacancy, and hold at low temperature while few guests are paired. But where a vacancy costs less than the binding energy, most guests on these sites are paired in equilibrium, so the one with equilibrium vacancies counts from the pair, and equals the migration barrier. Clusters aren't allowed for. A guest that prefers another sort of site has to pay that difference too. A removed host atom goes to a reservoir at either of two limits. Each is where the host meets that pure element (face-centred cubic Rh; face-centred cubic Al) or, if that comes first, where the other element's vacancies cost nothing. Each method has its own limits, which are named as in r²SCAN. These are outer bounds, which ignore antisites, the host's other compounds and any that the guest would form. A relaxation volume is by how much the defect would swell a free crystal, and directions are on the conventional cell's three axes.", "known_errors": "Against measurements, the main method's activation energies with equilibrium vacancies, taken at a pure element's chemical potential or midway between the two and not at these records' narrower limits, were 51% off on average (2.25 eV, and at worst 101% too high, for Mo in MoSi₂) for 10 cases in TiC, ZrC, NbC, NiAl, MoSi₂, TiSi₂, CoSi₂ and TiN, and 9 were too high. That misses our mark for the values. The other functionals erred alike. The cell's size and the search's limits explain a part. The rest, which wasn't tested, is probably that real samples are off stoichiometry, and diffuse by clusters of defects or along boundaries. So diffusion in a real film may be many decades faster. The barrier wasn't checked apart from the other terms. In tests, a final mesh 1.6 times as dense moved 9 barriers by 0.01 eV on average (0.4% of their size, and 0.03 eV at most), and 21 vacancies' formation energies by 0.03 eV on average (1.4% of their size, and 0.13 eV at most). Cells of twice the size moved 14 barriers by 0.09 eV on average (3.0% of their size, and 0.39 eV at most), and 12 vacancies' formation energies by 0.07 eV on average (2.3% of their size, and 0.29 eV at most). VASP in our DFT code's place moved 7 barriers by 0.01 eV on average (0.3% of their size, and 0.02 eV at most), and 4 vacancies' formation energies by 0.01 eV on average (0.3% of their size, and 0.02 eV at most). The search can miss a lower path or form. Of 53 routes that a test searched again, twice as hard and with other potentials, 4 ended with a saddle or a resting form over 0.1 eV lower, and 2 with one that much higher, by up to 23% of the barrier. Binding energies are less sure in proportion. The denser mesh moved 7 of them by 0.03 eV on average (9% of their size, and 0.06 eV at most), and the larger cells moved 10 by 0.04 eV (10%, and 0.14 eV at most).", "doubts": ["Some of these results are doubtful; see the notes after them."], "host": {"name": "RhAl", "structure": "CsCl type", "space_group": "Pm-3m (221)", "r²SCAN lattice constants, Å": [2.979, 2.979, 2.979], "r²SCAN bulk modulus, GPa": 213, "supercell": "108 sites, at least 12.64 Å from their images", "formation energy, eV per atom": {"r²SCAN": -1.16, "PBEsol": -1.09, "RPBE": -1.06, "optB86b-vdW": -1.07}, "r²SCAN mean Bader charges, e": {"Rh": -2.15, "Al": 2.15}, "r²SCAN chemical potentials, in eV from the pure elements'": {"Rh-rich (where Al vacancies cost nothing)": {"Rh": -0.2, "Al": -2.13}, "Al-rich (where Rh vacancies cost nothing)": {"Rh": -1.98, "Al": -0.34}}}, "values": {"migration barrier, eV": {"r²SCAN": 3.51, "PBEsol": 3.43, "RPBE": 3.06, "optB86b-vdW": 3.23}, "vacancy's formation energy, eV": {"against pure Rh": {"r²SCAN": 1.98, "PBEsol": 1.94, "RPBE": 1.82, "optB86b-vdW": 1.85}, "Rh-rich (where Al vacancies cost nothing)": {"r²SCAN": 1.78, "PBEsol": 1.94, "RPBE": 1.59, "optB86b-vdW": 1.73}, "Al-rich (where Rh vacancies cost nothing)": {"r²SCAN": 0.0, "PBEsol": 0.0, "RPBE": 0.0, "optB86b-vdW": 0.0}}, "activation energy with equilibrium vacancies, eV": {"Rh-rich (where Al vacancies cost nothing)": {"r²SCAN": 5.08, "PBEsol": 5.17, "RPBE": 4.49, "optB86b-vdW": 4.79}, "Al-rich (where Rh vacancies cost nothing)": {"r²SCAN": 3.51, "PBEsol": 3.43, "RPBE": 3.06, "optB86b-vdW": 3.23}}, "binding energy of the lowest pair, eV": {"r²SCAN": 0.21, "PBEsol": 0.19, "RPBE": 0.16, "optB86b-vdW": 0.17}, "activation energy at a fixed concentration of vacancies, eV": {"r²SCAN": 3.3, "PBEsol": 3.24, "RPBE": 2.9, "optB86b-vdW": 3.05}, "r²SCAN binding energy of a pair 5.16 Å apart, partly with the quicker settings, eV": 0.14, "the path's highest hop that moves the guest": {"in which": "an atom of Al moves 2.32 Å and the guest moves 2.26 Å", "its top over the lowest pair, eV": {"r²SCAN": 1.06, "PBEsol": 0.98, "RPBE": 0.88, "optB86b-vdW": 0.93}}, "directions": "That barrier is for travel in all three dimensions.", "agreement": "r²SCAN, PBEsol, RPBE and optB86b-vdW put the migration barrier from 3.06 to 3.51 eV, a spread of 13% of r²SCAN's value."}, "rates": {"about": "Each is log₁₀ of a rate in s⁻¹, as ν exp(−E/kT) with that functional's energy. ν is 4.2 THz, the frequency in a sine-shaped well of the limiting hop's r²SCAN height, length and mass. That leaves out the entropy and the number of equivalent hops, which can add two or more decades, and an error of 0.1 eV is 0.75 decades at 400 °C.", "one pair's passages over the highest saddle": {"100 °C": {"r²SCAN": -34.8, "PBEsol": -33.6, "RPBE": -28.7, "optB86b-vdW": -31.0}, "400 °C": {"r²SCAN": -13.7, "PBEsol": -13.0, "RPBE": -10.3, "optB86b-vdW": -11.5}, "800 °C": {"r²SCAN": -3.9, "PBEsol": -3.5, "RPBE": -1.7, "optB86b-vdW": -2.5}}}, "the lowest form, in r²SCAN": {"form": "The guest is on a site of Rh, 0.01 Å from its centre. Empty site: Rh (3.0 Å from the guest).", "guest's nearest atoms' distances, Å": {"Al": [2.61, 2.62, 2.62, 2.62, 2.64, 2.64, 2.65, 2.65], "Rh": [2.88, 2.96, 2.97, 2.97, 2.97]}, "guest's Bader charge, e": -1.1, "guest's Bader volume, Å³": 19.3, "guest's moment, μB": 0.0, "relaxation volume, Å³": 0.4, "atoms around the guest (x y z from it, Å)": "Al 1.48 1.48 1.57; Al 1.48 -1.48 1.57; Al -1.48 1.48 1.57; Al -1.48 -1.48 1.57; Al -1.54 1.54 -1.50; Al 1.54 1.54 -1.50; Al -1.54 -1.54 -1.50; Al 1.54 -1.54 -1.50; Rh 0.00 0.00 -2.88; Rh 0.00 2.96 0.01; Rh -2.97 0.00 0.01; Rh 2.97 0.00 0.01; Rh 0.00 -2.97 0.01"}, "the highest saddle, in r²SCAN": {"on a hop in which": "an atom of Rh moves 3.04 Å", "that atom's nearest atoms' distances, Å": {"Al": [2.32, 2.33, 2.33, 2.33]}, "guest's nearest atoms' distances, Å": {"Al": [2.62, 2.62, 2.62, 2.62, 2.63, 2.63, 2.68, 2.68], "Rh": [2.85, 2.93, 3.02, 3.03, 3.03, 3.26]}, "guest's Bader charge, e": -0.85, "guest's Bader volume, Å³": 18.0, "guest's moment, μB": 0.0, "relaxation volume, Å³": 7.0, "atoms around the guest (x y z from it, Å)": "Al -1.54 1.55 1.45; Al -1.54 -1.55 1.45; Al 1.37 -1.71 1.44; Al 1.37 1.71 1.44; Al 1.55 -1.47 -1.53; Al 1.55 1.47 -1.53; Al -1.51 -1.53 -1.60; Al -1.51 1.53 -1.60; Rh 0.00 0.00 2.85; Rh -2.92 0.00 -0.08; Rh 0.00 0.00 -3.02; Rh -0.03 -3.03 -0.10; Rh -0.03 3.03 -0.10; Rh 2.95 0.00 1.40"}, "path": {"about": "Energies here are r²SCAN's with the quicker settings, over form A, which is the lowest with the final ones. These hops can be repeated without end, and each round advances the guest by 2.11 Å along [1 1 0] on average.", "forms": {"A": {"energy, eV": 0.0, "form": "The guest is on a site of Rh, 0.01 Å from its centre. Empty site: Rh (3.0 Å from the guest)."}, "B": {"energy, eV": 0.04, "form": "The guest is on a site of Rh, 0.1 Å from its centre. Empty site: Rh (4.1 Å from the guest)."}, "C": {"energy, eV": 0.24, "form": "The guest is on a site of Al, 0.24 Å from its centre. Empty or shared site: Rh (2.3 Å from the guest). An atom of Al (2.6 Å from the guest) stands on a site of Rh."}}, "hops": [{"from": "A", "to": "B", "in which": "an atom of Rh moves 3.04 Å", "top, eV": 3.51}, {"from": "B", "to": "C", "in which": "an atom of Al moves 2.32 Å and the guest moves 2.26 Å", "top, eV": 1.05}, {"from": "C", "to": "C", "in which": "an atom of Al moves 2.37 Å and an atom of Al moves 2.37 Å", "top, eV": 1.59}, {"from": "C", "to": "B", "in which": "an atom of Al moves 2.32 Å and the guest moves 2.26 Å", "top, eV": 1.05}, {"from": "B", "to": "A", "in which": "an atom of Rh moves 3.04 Å", "top, eV": 3.51}]}, "notes_on_the_results": {"doubts": ["A host atom's hop limits the path, and atoms can take wrong sites well under its top. Cycles with two host atoms on wrong sites weren't tried, so the barrier is an upper bound."]}, "run_times": ["r²SCAN relaxation of the perfect supercell, in our DFT code (108 atoms): 87 s on 16 vCPUs (AMD EPYC).", "r²SCAN single points at the full cutoff, on the fine mesh with a search for lower electronic states, and on the coarse mesh, in our DFT code, 8 runs (107 to 108 atoms): 43 to 60 s each on one H100.", "single points in PBEsol, RPBE, optB86b-vdW, in our DFT code, 4 runs (107 to 108 atoms): 11 to 30 s each on one H100.", "relaxations of a reference crystal or molecule in each functional, in our DFT code, 8 runs (1 to 8 atoms): 5 to 183 s each on 8 vCPUs (AMD EPYC).", "a search for forms and paths with the learned potential PET-OMat-S 1.0, which only proposes structures (107 atoms): 326 s on 8 vCPUs (AMD EPYC).", "a stretch of the search for the lowest path, which is many r²SCAN relaxations and elastic bands, in our DFT code (107 atoms): 112 s on one H100.", "a search for single sites' forms with the learned potential PET-OMat-S 1.0, which only proposes structures, 2 runs (107 to 108 atoms): 33 to 233 s each on 4 vCPUs (AMD EPYC).", "r²SCAN relaxations of one site, in our DFT code, 2 runs (107 to 108 atoms): 32 to 40 s each on 8 vCPUs (AMD EPYC, AMD EPYC 9755)."]}